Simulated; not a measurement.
{"formula": "LaSi2", "space_group": "C2/m", "property": "electric field gradients and quadrupole couplings", "method": {"name": "r²SCAN", "program": "dft", "known_error": "In our tests on 74 crystals, 83 quadrupole couplings of various elements lay typically 10% from the measured ones, and within 25% four times in five, though small ones can be far off."}, "notes": ["The gradients are for atoms at rest. Vzz is the tensor's principal value of largest size. A coupling is the size of eQVzz/h, for the isotope's tabulated quadrupole moment Q (Stone, IAEA, INDC(NDS)-0833, 2021). A site's number counts its element's sites in the structure's order."], "caution": "Some of these results are doubtful; see the notes after them.", "values": {"sites": {"La": {"Vzz_1e21_V_per_m2": -4.96, "asymmetry": 0.56, "Vzz_axis": "towards a neighbouring Si", "isotope": "139La", "quadrupole_coupling_size_MHz": 24.7, "highest_NQR_line_MHz": 5.12}, "Si1": {"Vzz_1e21_V_per_m2": -3.36, "asymmetry": 0.06}, "Si2": {"Vzz_1e21_V_per_m2": -3.11, "asymmetry": 0.57}}}, "structure": {"cell": {"a": 11.22, "b": 3.946, "c": 6.273, "beta": 102.4}, "sites": [["La", "4i", 0.1762, 0, 0.2166], ["Si", "4i", 0.0888, 0, 0.6556], ["Si", "4i", 0.4486, 0, 0.1515]], "relaxed_in": "r²SCAN", "starting_structure": "a calculated one from the Alexandria database"}, "ground_state": {"method": "r²SCAN", "program": "dft", "energy_above_hull_meV_per_atom": 91, "magnetic_order": "none"}, "notes_on_the_results": {"notes": ["At Si1 and Si2, a coarser mesh of k-points may change the gradient by up to a quarter, or by 0.04 × 10²¹ V/m² where it is small.", "The remaining notes are on the crystal's structure and ground state.", "The crystal lies 91 meV per atom above another structure of this formula, one from the Materials Project in space group I4_1/amd."]}, "run_times": {"this_property": ["r²SCAN single point with electric field gradients, 2 runs (6 atoms): 11 s (1,536 k-points) and 31 s (3,240 k-points) on 16 vCPUs (Intel Xeon)."]}}